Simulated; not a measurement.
{"formula": "Ba2Ag2SeSF2", "space_group": "P4mm", "property": "relaxed structure and formation energy", "method": {"name": "r²SCAN", "program": "dft", "known_error": "On compounds other than oxides and halides in our tests, it missed measured formation enthalpies by 0.06 eV per atom and volumes by 1.6% on average. Its competing phases and elements may have used one too. Put on one zero, their energies agreed within 0.13 meV per atom in nine of ten, but about one magnetic run in fifty ended in another state."}, "notes": ["A learned potential took the relaxation's first steps, and DFT finished it. No distortion of lower symmetry was looked for, except any that an order of spins or orbitals brings, so the crystal may be unstable against one.", "The hull is built from a list of measured and predicted phases of these elements, in the same method. Most of those were relaxed by a learned potential and then loosely by DFT, which in a few left the potential's cell as it was.", "In our tests the cohesive energies of 22 transition metals missed by 0.4 eV per atom on average, and a compound carries its elements' errors in proportion.", "A label such as Ba1 counts that element's sites, in the structure's order.", "Our list of phases has no other structure of this formula, so none was compared.", "r²SCAN puts Cu's and Ag's filled d levels too high, so such a compound's gap is typically 0.6 to 1.1 eV too narrow, and can close."], "values": {"formation_energy_eV_per_atom": -2.275, "energy_above_hull_meV_per_atom": 2, "cohesive_energy_eV_per_atom": 4.41, "band_gap_eV": 1.81, "gap_is_direct": true, "least_direct_gap_eV": 1.81, "density_g_per_cm3": 6.09, "volume_Å3_per_atom": 21.8, "magnetic_order": "none", "dimensions_of_bonding": 3, "is_polar": true, "nearest_neighbours_Å": {"Ba–F": 2.64, "Ag–S": 2.69, "Ag–Se": 2.77}, "neighbours": {"Ag": "2 S at 2.69 Å, 2 Se at 2.77 Å and 4 Ag at 3.04 Å [AgS₂Se₂ tetrahedron, angles 102 to 112°]", "Ba1": "4 F at 2.64 Å and 4 S at 3.37 Å", "Ba2": "4 F at 2.64 Å and 4 Se at 3.41 Å", "Se": "4 Ag at 2.77 Å and 4 Ba at 3.41 Å", "S": "4 Ag at 2.69 Å and 4 Ba at 3.37 Å", "F": "4 Ba at 2.64 Å"}, "shortest_distances_of_other_pairs_Å": {"Ag–Ba": 3.75}, "lowest_mixture_of_other_formulas": [{"formula": "BaAgSF", "space_group": "P4/nmm", "share_of_atoms": 0.5, "formation_energy_eV_per_atom": -2.274, "structure_is_from": "the Materials Project"}, {"formula": "BaAgSeF", "space_group": "P4/nmm", "share_of_atoms": 0.5, "formation_energy_eV_per_atom": -2.28, "structure_is_from": "the Materials Project"}], "energy_above_that_mixture_meV_per_atom": 2}, "structure": {"cell": {"a": 4.297, "c": 9.445}, "sites": [["Ag", "2c", 0.5, 0, 0], ["Ba", "1a", 0, 0, 0.3258], ["Ba", "1b", 0.5, 0.5, 0.6508], ["Se", "1a", 0, 0, 0.8144], ["S", "1b", 0.5, 0.5, 0.1718], ["F", "2c", 0.5, 0, 0.4889]], "relaxed_in": "r²SCAN", "before_relaxation": {"source": "a calculated one from the Open Quantum Materials Database", "space_group": "P4mm", "cell": {"a": 4.316, "c": 9.347}, "sites": [["Ag", "2c", 0.5, 0, 0], ["Ba", "1a", 0, 0, 0.3245], ["Ba", "1b", 0.5, 0.5, 0.6552], ["Se", "1a", 0, 0, 0.814], ["S", "1b", 0.5, 0.5, 0.1711], ["F", "2c", 0.5, 0, 0.4902]]}}, "notes_on_the_results": {"notes": ["Through its 2 Se and 2 S, Ag shares edges with 4 Ag and 4 Ba, and corners with 4 Ag (Ag–Se/S–Ag 102 to 106°) and 8 Ba. Through its 4 S and 4 F, Ba1 shares faces with 4 Ba, edges with 4 Ag and 4 Ba, and corners with 8 Ag and 4 Ba. Through its 4 Se and 4 F, Ba2 shares faces with 4 Ba, edges with 4 Ag and 4 Ba, and corners with 8 Ag and 4 Ba.", "The formation energy is relative to fcc Ag, bcc Ba, trigonal Se, orthorhombic S₈ and F₂ molecules.", "No moments survive from a start with parallel spins.", "The band gap is direct, at Γ."]}, "run_times": {"relaxation_and_ground_state": ["The learned potential PET-MAD, first guess at the structure, which DFT may not use (8 atoms): 13 s on 4 vCPUs (Intel Xeon).", "r²SCAN single point, 2 runs (8 atoms): 16 s (64 k-points, spin-polarised) and 19 s (216 k-points) on 4 vCPUs (AMD EPYC).", "r²SCAN relaxation (8 atoms, 64 k-points, 4 steps): 18 s on 4 vCPUs (AMD EPYC).", "r²SCAN single point with band energies, 2 runs (8 atoms, 64 k-points): 11 s (bands at 3 k-points) and 22 s (bands at 58 k-points) on 4 vCPUs (AMD EPYC).", "Together these used 6.6 vCPU-minutes."]}}